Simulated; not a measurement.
{"formula": "AgZnAlF6", "space_group": "P-31c", "property": "lattice thermal conductivity", "of": {"temperature_K": 300}, "method": {"name": "the phonons' Boltzmann equation with three-phonon, four-phonon and isotope scattering, and wave-like tunnelling between branches, on forces from r²SCAN", "program": "The DFT code, phono3py 4.13 and FourPhonon 1.3, with our own scripts for the force constants", "known_error": "In our test of r²SCAN near 300 K on 7 crystals with such strongly damped phonons, it was typically a factor of 1.4 from the measured value, and mostly too low."}, "notes": ["The crystal is taken as perfectly ordered, and any mixing of its elements on one kind of site, as in a solid solution, would usually lower the conductivity, and greatly if their masses differ widely.", "The conductivity is a mean over directions, for the perfect lattice as it is at 0 K, whether or not that survives to this temperature.", "The force constants were fitted to the forces in 78 randomly displaced supercells, with Born charges found by perturbation theory with r²SCAN.", "The strongest bonds set the cubic forces' share, which says little of a loosely held atom.", "The carriers' medians are weighted by the heat that each mode carries, and that of the free path needn't be the product of the other two. These medians follow whichever modes still carry the heat, so more scattering can raise them.", "The carriers' speed along a direction is only its part that way, and the figures that name no direction are of the mean.", "Branches are counted from the lowest at each wavevector.", "The phonons' mesh has 405 wavevectors, and a listed mode's share of the heat is that of all its equivalent wavevectors together. The modes nearest Γ also stand for the longer waves that the mesh misses, so their shares, and those of the lowest frequencies, depend on the mesh. The four-phonon rates are sampled at random, so the lifetime and share of a mode that is scattered mostly that way can be far off.", "Tunnelling between branches is in the conductivity, and is left out of the shares of the heat and of the medians.", "Wavevectors q are in the reciprocal axes of the conventional cell.", "The remaining notes are on the crystal's structure and ground state.", "r²SCAN puts Cu's and Ag's filled d levels too high, so such a compound's gap is typically 1 to 2 eV too narrow, and can close."], "caution": "Some of these results are doubtful; see the notes after them.", "structure": {"cell": {"a": 5.159, "c": 10.248}, "sites": [["Ag", "2b", 0, 0, 0], ["Zn", "2c", "1/3", "2/3", 0.25], ["Al", "2d", "2/3", "1/3", 0.25], ["F", "12i", 0.0313, 0.3894, 0.6501]], "relaxed_in": "r²SCAN", "starting_structure": "a calculated one from the Alexandria database"}, "values": {"conductivity_W_per_m_K": 1.7, "conductivity_by_axis_W_per_m_K": {"a": 2.0, "b": 2.0, "c": 0.98}, "isotopically_pure_conductivity_W_per_m_K": 1.7, "conductivity_in_100_nm_grains_W_per_m_K": 1.5, "conductivity_by_axis_within_one_100_nm_grain_W_per_m_K": {"a": 1.8, "b": 1.8, "c": 0.88}, "frequency_below_which_heat_is_carried_in_100_nm_grains_cm-1": {"50%": 53, "90%": 220}, "percent_of_heat_by_the_lowest_three_branches_in_100_nm_grains": 47, "lattice_thermal_diffusivity_mm2_per_s": 0.64, "isochoric_heat_capacity_MJ_per_m3_K": 2.61, "heat_carriers": {"median_free_path_nm": 6.3, "median_speed_km_per_s": 1.9, "median_lifetime_ps": 3.6, "percent_of_heat_capacity_that_carries_half_the_heat": 2.1}, "heat_carriers_along_the_best_direction": {"median_speed_km_per_s": 1.5, "median_lifetime_ps": 3.5, "percent_of_heat_capacity_that_carries_half_the_heat": 1.2}, "heat_carriers_along_the_worst_direction": {"median_speed_km_per_s": 1.3, "median_lifetime_ps": 3.8, "percent_of_heat_capacity_that_carries_half_the_heat": 0.83}, "frequency_below_which_heat_is_carried_cm-1": {"50%": 49, "90%": 214}, "percent_of_heat_by_frequency_cm-1": {"0 to 50": 51, "50 to 100": 27, "100 to 150": 7, "150 to 200": 4, "200 to 250": 5, "250 to 300": 0, "300 to 350": 0, "350 to 400": 2, "over 400": 4}, "percent_of_heat_by_branch": {"1": 14, "2": 20, "3": 17, "4": 14, "5": 7, "6": 3, "7 to 54": 25}, "modes_that_carry_the_most_heat": [{"branch": 3, "at": "q = (1/9, 0, 0)", "equivalent_wavevectors": 6, "frequency_cm-1": 43, "speed_km_per_s": 4.8, "lifetime_ps": 7.0, "percent_of_heat": 6.2}, {"branch": 4, "at": "q = (1/9, 0, 1/5)", "equivalent_wavevectors": 12, "frequency_cm-1": 47, "speed_km_per_s": 4.4, "lifetime_ps": 4.3, "percent_of_heat": 5.1}, {"branch": 2, "at": "q = (1/9, 0, 1/5)", "equivalent_wavevectors": 12, "frequency_cm-1": 23, "speed_km_per_s": 2.4, "lifetime_ps": 12, "percent_of_heat": 4.5}, {"branch": 1, "at": "q = (1/9, 0, 1/5)", "equivalent_wavevectors": 12, "frequency_cm-1": 20, "speed_km_per_s": 2.0, "lifetime_ps": 15, "percent_of_heat": 3.5}, {"branch": 2, "at": "q = (1/9, 0, 0)", "equivalent_wavevectors": 6, "frequency_cm-1": 21, "speed_km_per_s": 2.5, "lifetime_ps": 11, "percent_of_heat": 2.8}, {"branch": 5, "at": "q = (1/9, 0, 2/5)", "equivalent_wavevectors": 12, "frequency_cm-1": 57, "speed_km_per_s": 3.5, "lifetime_ps": 3.8, "percent_of_heat": 2.3}, {"branch": 3, "at": "q = (0, 0, 1/5)", "equivalent_wavevectors": 2, "frequency_cm-1": 22, "speed_km_per_s": 3.3, "lifetime_ps": 17, "percent_of_heat": 1.9}, {"branch": 2, "at": "q = (2/9, −1/9, 1/5)", "equivalent_wavevectors": 6, "frequency_cm-1": 31, "speed_km_per_s": 2.0, "lifetime_ps": 16, "percent_of_heat": 1.6}], "heat_capacity_weighted_anharmonic_linewidth_percent_of_frequency": 4.2, "cubic_forces_at_classical_thermal_displacements_percent_of_harmonic": 19, "four_phonon_percent_of_heat_carrying_phonons_scattering": 16, "tunnelling_percent_of_conductivity": 21}, "ground_state": {"method": "r²SCAN", "program": "dft", "energy_above_hull_meV_per_atom": 32, "magnetic_order": "none"}, "notes_on_the_results": {"notes": ["The conductivity would be 17% higher without four-phonon scattering, and unchanged in the relaxation-time approximation.", "Our own correction for the longest sound waves, which phono3py's mesh samples poorly, gives 9% of the conductivity.", "The grains' walls are taken to scatter every phonon. The conductivity in grains includes 0.35 W/(m K) of tunnelling, which was calculated again with the walls' scattering added to the modes' widths. The values by axis within one grain include tunnelling.", "Tunnelling isn't calculated again for the mean values without four-phonon scattering and with one isotope of each element, but is held at 0.35 W/(m K).", "By the fitted force constants, the lowest optical mode at Γ is 51 cm⁻¹, moving the atoms mostly perpendicular to c, with 56% of its kinetic energy on F, 32% on Zn and 12% on Al; and the lowest mode of the waves that double the cell, at A, is 31 cm⁻¹, moving the atoms mostly perpendicular to c, with 39% of its kinetic energy on F, 30% on Ag and 22% on Zn. Under 40 cm⁻¹ the fit can be off by tens of cm⁻¹, and can hide a weak instability. A mode can be low because its atoms are heavy, so these shares needn't show which atom is held most loosely.", "At 300 K its phonons are strongly damped. Heat then also shifts their frequencies, which is left out, and can change the value by a third or more.", "A separate calculation of its harmonic spectrum, by frozen waves, found no imaginary mode at its own wavevectors."]}, "run_times": {"this_property": ["Drawing of randomly displaced supercells: 2 s on 4 vCPUs (Intel Xeon).", "r²SCAN single point, 76 runs: from 8 s (54 atoms, 2×2×2 k-mesh) to 19 s (90 atoms, 6 k-points) on 16 vCPUs, summing to 16 min.", "r²SCAN single point, 6 runs (54 atoms, 6 k-points): 17 to 19 s each on 4 vCPUs (AMD EPYC), summing to 1.8 min.", "r²SCAN DFPT permittivity and Born charges with their ground state (18 atoms, 48 k-points, further k-points of its own for the field's response): 20 s on 16 vCPUs (AMD EPYC).", "phono3py and FourPhonon, phonon Boltzmann transport with three-phonon scattering and randomly sampled four-phonon processes, after a fit of force constants to given forces (18 atoms, 405 three-phonon q-points): 3.6 min on 16 vCPUs (AMD EPYC).", "Together these used 5.4 vCPU-hours."]}}